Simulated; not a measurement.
{"formula": "Sr5W2N7", "space_group": "P-1", "property": "spin–orbit splittings at the band edges", "method": {"name": "r²SCAN with spin–orbit coupling", "program": "dft", "known_error": "In our tests on 11 semiconductors with no atom heavier than tellurium, r²SCAN's split-off energies were typically 5% under the measured ones (in Carrier and Wei, arXiv:cond-mat/0403409), while its gaps are usually too narrow, and its spin splittings have had only one test against measurement (Sakano et al., arXiv:1205.3005)."}, "notes": ["The bands, and so the gap, were made self-consistent with spin–orbit coupling, with no atom moved.", "The crystal has an inversion, which with time reversal keeps every level twofold, so no band's spins are split.", "Coordinates of k are in the reciprocal axes of the conventional cell.", "The remaining notes are on the crystal's structure and ground state.", "The gap in r²SCAN is typically 20 to 30% too narrow, by our tests."], "values": {"r²SCAN_gap_without_the_coupling_eV": 1.61, "r²SCAN_gap_with_the_coupling_eV": 1.6, "valence_top_at": "zone-boundary point k = (0.5, 0, 0.5)", "conduction_bottom_at": "zone-boundary point k = (0.5, −0.5, 0)", "valence_spin_splitting_meV": 0, "valence_spin_splitting_coefficient_α_eV_Å": 0, "conduction_spin_splitting_meV": 0, "conduction_spin_splitting_coefficient_α_eV_Å": 0}, "structure": {"cell": {"a": 6.466, "b": 9.338, "c": 9.346, "alpha": 64.42, "beta": 83.8, "gamma": 89.22}, "sites": [["Sr", "2i", 0.0968, 0.2074, 0.4243], ["Sr", "2i", 0.2041, 0.4153, 0.6487], ["Sr", "2i", 0.239, 0.0125, 0.0539], ["Sr", "2i", 0.345, 0.5926, 0.178], ["Sr", "2i", 0.401, 0.8471, 0.74], ["W", "2i", 0.0794, 0.3533, 0.026], ["W", "2i", 0.3787, 0.7848, 0.416], ["N", "2i", 0.0239, 0.5483, 0.8274], ["N", "2i", 0.088, 0.8115, 0.9601], ["N", "2i", 0.1488, 0.6731, 0.401], ["N", "2i", 0.2688, 0.9478, 0.4618], ["N", "2i", 0.3503, 0.2944, 0.043], ["N", "2i", 0.4542, 0.1337, 0.7806], ["N", "2i", 0.466, 0.3476, 0.4197]], "relaxed_in": "r²SCAN", "starting_structure": "a guess, made by putting other elements into another crystal's structure, and relaxing or resizing it with learned potentials"}, "ground_state": {"method": "r²SCAN", "program": "dft", "energy_above_hull_meV_per_atom": 0, "magnetic_order": "none"}, "notes_on_the_results": {"notes": ["Without the coupling, neither edge is a threefold level that lies clear of the other bands, so no split-off energy is given."]}, "run_times": {"this_property": ["r²SCAN+SOC single point with band energies (28 atoms, 24 k-points, with a search for the band edges over many further k-points): 42 s on 16 vCPUs (AMD EPYC)."]}}